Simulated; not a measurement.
{"formula": "Ge3SbTe6", "space_group": "P2_1/m", "property": "orbital make-up of the electronic states", "method": {"name": "r²SCAN+rVV10, with Löwdin's projections of the states", "program": "our DFT code", "known_error": "In our tests on 61 crystals, our DFT code and VASP agreed within 0.05 eV on a centre and 1 point on a share nine times in ten, but another choice of orbitals often changes a share by 10 to 60% of itself, and typically moves a centre by 0.1 eV, or by 0.3 for an early metal's d and 0.7 for a metal's p."}, "notes": ["Our DFT code projects the states on free atoms' orbitals, made orthogonal by Löwdin's method, and our own script averages over energy, so counts and shares are approximate.", "A shell's centre is the mean energy of the middle 80% of its filled states, over all its element's atoms, and its marks are the means around their 10% and 90% points. Its count includes its share of the bonds, so a formally empty shell has one too.", "Energies are from the Fermi level, and states are counted down to −17 eV. A shell may have gaps between its marks, so its centre is a mean and needn't be a level. Weight in a distant band can pull a mark far out, and the centre too.", "Densities of states are of both spins, and are converged to about 5%, except beside narrow peaks and in dips. Those at the Fermi level are averaged over about 0.1 eV, so beside a steep edge they take in its tail.", "The rest of the states lies in shells that aren't named, such as most elements' outer s, or in no orbital, as between the atoms.", "These states are calculated without spin–orbit coupling, which would split Sb 5p and Te 5p."], "caution": "The crystal's structure or ground state is in some doubt; see the notes after the results.", "structure": {"cell": {"a": 13.236, "b": 4.148, "c": 12.847, "beta": 122.54}, "sites": [["Ge", "2e", -0.0117, 0.25, 0.1563], ["Ge", "2e", 0.356, 0.25, 0.9213], ["Ge", "2e", 0.7966, 0.25, 0.5316], ["Sb", "2e", 0.3715, 0.25, 0.3204], ["Te", "2e", 0.1648, 0.25, 0.9607], ["Te", "2e", 0.3862, 0.25, 0.55], ["Te", "2e", 0.5542, 0.25, 0.8988], ["Te", "2e", 0.7492, 0.25, 0.2796], ["Te", "2e", 0.8102, 0.25, 0.776], ["Te", "2e", 1.0013, 0.25, 0.3717]], "relaxed_in": "r²SCAN+rVV10", "starting_structure": "a calculated one from the Alexandria database"}, "values": {"filled_shells": {"Ge 4s": {"electrons_per_atom": 1.8, "centre_eV": -7.72, "lower_mark_eV": -12.1, "upper_mark_eV": -1.5}, "Ge 4p": {"electrons_per_atom": 2.3, "centre_eV": null, "lower_mark_eV": null, "upper_mark_eV": -1.3}, "Sb 5s": {"electrons_per_atom": 1.9, "centre_eV": -9.14, "lower_mark_eV": -12.7, "upper_mark_eV": -3.3}, "Sb 5p": {"electrons_per_atom": 2.9, "centre_eV": -3.55, "lower_mark_eV": null, "upper_mark_eV": -1.1}, "Te 5s": {"electrons_per_atom": 1.8, "centre_eV": -11.27, "lower_mark_eV": -12.9, "upper_mark_eV": -6.4}, "Te 5p": {"electrons_per_atom": 4.1, "centre_eV": -2.85, "lower_mark_eV": -6.5, "upper_mark_eV": -0.7}}, "states_at_the_fermi_level_per_eV_per_atom": 0.24, "mean_states_per_eV_per_atom_in_ranges_from_the_fermi_level": {"−1.5 to 0 eV": 0.55, "−0.3 to 0 eV": 0.36, "0 to 0.3 eV": 0.27, "0 to 1.5 eV": 0.32}, "shares_at_the_fermi_level_percent": {"Te 5p": 67, "Ge 4s": 15, "Ge 4p": 9, "Sb 5p": 3, "Te 5s": 2, "the rest": 3}, "states_at_the_fermi_level_per_eV_per_atom_of_its_element": {"Ge 4s": 0.12, "Ge 4p": 0.069, "Sb 5s": 0.011, "Sb 5p": 0.081, "Te 5s": 0.009, "Te 5p": 0.27}}, "ground_state": {"method": "r²SCAN+rVV10", "program": "our DFT code", "energy_above_hull_meV_per_atom": 97, "magnetic_order": "none"}, "notes_on_the_results": {"notes": ["Part of Ge 4p lies far down, among the s bands, which pull its lower mark down to −11.2 eV, and can pull its centre too, which comes out at −4.05 eV, so neither is given as a value.", "Part of Sb 5p lies far down, among the s bands, which pull its lower mark down to −8.8 eV, so that isn't given as a value.", "Within 1.5 eV of the Fermi level the density of states, per eV and atom and averaged over about 0.1 eV, is highest (0.77) at −1.45 eV. Within 1.5 eV of the Fermi level it is lowest (0.062) at +1.05 eV.", "The remaining notes are on the crystal's structure and ground state.", "The crystal's relaxation moved far from the starting structure."]}, "run_times": {"this_property": ["Our DFT code, r²SCAN+rVV10 single point with density of states (20 atoms, 108 k-points, 576-point k-mesh for the density of states): 1.7 min on 16 vCPUs (AMD EPYC)."]}}